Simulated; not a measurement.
{"formula": "Ti5Ta2Al2", "space_group": "C2/m", "property": "orbital make-up of the electronic states", "method": {"name": "r²SCAN, with Löwdin's projections of the states", "program": "our DFT code", "known_error": "In our tests on 61 crystals, our DFT code and VASP agreed within 0.05 eV on a centre and 1 point on a share nine times in ten, but another choice of orbitals often changes a share by 10 to 60% of itself, and typically moves a centre by 0.1 eV, or by 0.3 for an early metal's d and 0.7 for a metal's p."}, "notes": ["Our DFT code projects the states on free atoms' orbitals, made orthogonal by Löwdin's method, and our own script averages over energy, so counts and shares are approximate.", "A shell's centre is the mean energy of the middle 80% of its filled states, over all its element's atoms, and its marks are the means around their 10% and 90% points. Its count includes its share of the bonds, so a formally empty shell has one too.", "Energies are from the Fermi level, and states are counted down to −17 eV. A shell may have gaps between its marks, so its centre is a mean and needn't be a level. Weight in a distant band can pull a mark far out, and the centre too.", "Densities of states are of both spins, and are converged to about 5%, except beside narrow peaks and in dips. Those at the Fermi level are averaged over about 0.1 eV, so beside a steep edge they take in its tail.", "The rest of the states lies in shells that aren't named, such as most elements' outer s, or in no orbital, as between the atoms. Most metals' empty p shells aren't projected on, so their neighbours' counts and shares take in part of that weight.", "These states are calculated without spin–orbit coupling, which would split Ta 5d.", "The remaining notes are on the crystal's structure and ground state.", "r²SCAN can give a metal moments that are too large, or that the real one lacks, and can choose the wrong order."], "caution": "The crystal's structure or ground state is in some doubt; see the notes after the results.", "structure": {"cell": {"a": 9.693, "b": 3.669, "c": 9.138, "beta": 109.37}, "sites": [["Ti", "2a", 0, 0, 0], ["Ti", "4i", 0.3308, 0, 0.442], ["Ti", "4i", 0.3361, 0, 0.7746], ["Ta", "4i", 0.3333, 0, 0.1144], ["Al", "4i", 0.0017, 0, 0.337]], "relaxed_in": "r²SCAN", "starting_structure": "a calculated one from the Alexandria database"}, "values": {"filled_shells": {"Ti 3d": {"electrons_per_atom": 2.9, "centre_eV": -1.32, "lower_mark_eV": -3.3, "upper_mark_eV": -0.3}, "Ta 5d": {"electrons_per_atom": 4.1, "centre_eV": -1.8, "lower_mark_eV": -3.5, "upper_mark_eV": -0.5}, "Al 3p": {"electrons_per_atom": 2.6, "centre_eV": -2.59, "lower_mark_eV": -5.2, "upper_mark_eV": -0.6}}, "states_at_the_fermi_level_per_eV_per_atom": 0.75, "mean_states_per_eV_per_atom_in_ranges_from_the_fermi_level": {"−1.5 to 0 eV": 1.12, "−0.3 to 0 eV": 0.84, "0 to 0.3 eV": 0.81, "0 to 1.5 eV": 1.0}, "shares_at_the_fermi_level_percent": {"Ti 3d": 61, "Ta 5d": 17, "Al 3p": 9, "the rest": 12}, "states_at_the_fermi_level_per_eV_per_atom_of_its_element": {"Ti 3d": 0.83, "Ta 5d": 0.59, "Al 3p": 0.3}}, "ground_state": {"method": "r²SCAN", "program": "our DFT code", "energy_above_hull_meV_per_atom": 83, "magnetic_order": "antiferromagnetic", "kind_of_order_is_decided_in_this_method": false}, "repeats": [{"of": "the analysis of the shells", "report": ["Our own script projected VASP's r²SCAN states of our DFT code's structure on free atoms' orbitals, made orthogonal by Löwdin's method, so counts and shares are approximate.", "Filled states per atom, of the shells that this analysis covers, with their centre, and in brackets their mean energies around the 10% and the 90% mark: Ti 3d, 2.9 electrons at −1.32 eV (−3.26 to −0.29); Ta 5d, 4.1 electrons at −1.80 eV (−3.54 to −0.52); Al 3p, 2.5 electrons at −2.59 eV (−5.20 to −0.63).", "Energies are from the Fermi level, and states are counted down to −17 eV. A shell may have gaps between its marks, and a little weight in a distant band can pull either one far out."]}, {"of": "the analysis of the Fermi level", "report": ["Our own script projected VASP's r²SCAN states of our DFT code's structure on free atoms' orbitals, made orthogonal by Löwdin's method, so counts and shares are approximate.", "States at the Fermi level, per eV and per atom of each element: Ti 3d 0.826, Ta 5d 0.587 and Al 3p 0.303. So the states there are 61% Ti 3d, 17% Ta 5d, 9% Al 3p and 12% in other orbitals.", "All the states, of both spins, per eV and atom: 0.747 at the Fermi level. Below it they average 0.849 over 0.3 eV and 1.129 over 1.5 eV, and above it 0.791 and 0.997.", "Within 1.5 eV of the Fermi level, and averaged over about 0.1 eV, that density is highest (1.31) at −1.00 eV. It is lowest (0.75) at +0.05 eV."]}], "notes_on_the_results": {"notes": ["Within 1.5 eV of the Fermi level the density of states, per eV and atom and averaged over about 0.1 eV, is highest (1.31) at −1.00 eV. Within 1.5 eV of the Fermi level it is lowest (0.75) at +0.05 eV.", "The remaining notes are on the crystal's structure and ground state.", "The magnetic order is undecided, since the lowest states are too close to rank with confidence."]}, "run_times": {"this_property": ["Our DFT code, r²SCAN single point with density of states (18 atoms, 10×10×10 k-mesh, 19×19×19 k-mesh for the density of states, spin-polarised): 16 min on 16 vCPUs (AMD EPYC)."]}}